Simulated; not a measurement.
{"formula": "UWO5", "space_group": "P222_1", "property": "band gap", "method": {"name": "HSE06, without phonons or spin–orbit coupling", "program": "dft", "known_error": "We have no test on such magnets, and in our tests on four magnetic dioxides of actinides HSE06 missed the measured gap by 0.3 eV on average."}, "notes": ["The least direct gap is taken within one spin.", "Whether the gap is direct is judged in the zone of the magnetic cell, which is twice as large as the crystal's primitive cell and folds its bands.", "Spin–orbit coupling, which is left out, splits a partly filled f shell, and may change this gap markedly.", "An atomic sphere holds only a third to three quarters of a 4d or 5d ion's spin.", "The remaining notes are on the crystal's structure and ground state.", "The ground state's moments on uranium are the spins alone, without the orbital moments that spin–orbit coupling brings. The real moments on uranium, and their order, may be quite different, or they may vanish.", "The gap in r²SCAN+U may be too narrow, but a U on Mo or W can also open a gap in a crystal that is really a metal.", "The magnetic orders were compared without spin–orbit coupling, which is strong on W, and can change which is lowest.", "r²SCAN+U can choose the wrong magnetic order, or give one to a crystal that really has none."], "caution": "Some of these results are doubtful; see the notes after them.", "structure": {"cell": {"a": 4.108, "b": 6.438, "c": 7.42}, "sites": [["U", "2c", 0, 0.4589, 0.25], ["W", "2a", 0.9036, 0, 0], ["O", "2a", 0.4819, 0, 0], ["O", "2c", 0, 0.0852, 0.25], ["O", "2d", 0.5, 0.4531, 0.25], ["O", "4e", 0.0078, 0.3, 0.541]], "relaxed_in": "r²SCAN+U (U = 1 eV on uranium and 3 eV on W)", "starting_structure": "a calculated one, made by putting other elements into a structure from the Materials Project or the Crystallography Open Database and relaxing it with the learned potential PET-OMat"}, "values": {"band_gap_eV": 1.06, "gap_type": "indirect, but nearly direct", "least_direct_gap_eV": 1.08, "band_gap_with_spin_orbit_eV": null, "sizes_of_the_largest_moments_within_atomic_spheres_μB": {"U": 0.89, "W": 0.29}}, "ground_state": {"method": "r²SCAN+U", "program": "dft", "energy_above_hull_meV_per_atom": 22, "band_gap_eV": 0.65, "band_gap_with_spin_orbit_eV": 0.62, "magnetic_order": "ferrimagnetic", "kind_of_order_is_decided_in_this_method": false}, "notes_on_the_results": {"notes": ["Both edges belong to the majority spin.", "HSE06's run for the gap ends with other moments than the ground state's: the net moment per formula unit goes from 0.50 to 0.00 μB.", "HSE06 can hold up moments and open a false gap in a compound of a 4d or 5d metal that is really a metal, as many ruthenates and molybdates are.", "HSE06 with spin–orbit coupling isn't set up here for magnets. The change that the coupling makes in r²SCAN+U would leave a gap of 1.03 eV, but what it does to this partly filled shell there needn't hold in HSE06.", "The remaining notes are on the crystal's structure and ground state.", "The magnetic order is undecided, since the runs disagree on how the lowest states rank.", "An order of the f orbitals shifts atoms by up to 0.03 Å, which is averaged out in the structure that is given."]}, "run_times": {"this_property": ["HSE06 single point with band energies, 2 runs (28 atoms, 30 k-points, bands at 6 k-points, spin-polarised): 17 to 24 min each on 16 vCPUs (Intel Xeon).", "PBEsol+U single point, 2 runs (28 atoms, 9 k-points, spin-polarised): 43 s to 7.0 min each on 4 vCPUs (Intel Xeon).", "PBEsol+U search for the lowest filling of the orbitals (28 atoms, 9 k-points, spin-polarised, light settings): 7.7 min on 4 vCPUs (Intel Xeon).", "Together these used 12 vCPU-hours."]}}